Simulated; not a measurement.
{"formula": "K3La2BiS6", "space_group": "C2/m", "property": "orbital make-up of the electronic states", "method": {"name": "r²SCAN+rVV10, with Löwdin's projections of the states", "program": "our DFT code", "known_error": "In our tests on 61 crystals, our DFT code and VASP agreed within 0.05 eV on a centre and 1 point on a share nine times in ten, but another choice of orbitals often changes a share by 10 to 60% of itself, and typically moves a centre by 0.1 eV, or by 0.3 for an early metal's d and 0.7 for a metal's p."}, "notes": ["Our DFT code projects the states on free atoms' orbitals, made orthogonal by Löwdin's method, and our own script averages over energy, so counts and shares are approximate.", "A shell's centre is the mean energy of the middle 80% of its filled states, over all its element's atoms, and its marks are the means around their 10% and 90% points. Its count includes its share of the bonds, so a formally empty shell has one too.", "Energies are from the valence-band top, and states are counted down to −12 eV, or −17 for K 3p, La 5d, Bi 6s, Bi 6p and S 3p. A shell may have gaps between its marks, so its centre is a mean and needn't be a level. Weight in a distant band can pull a mark far out, and the centre too.", "The shares of the highest filled and the lowest empty state are means over any states that are degenerate with them. Those within 0.3 eV can differ, since a flatter band nearby can outweigh that state.", "The rest of the states lies in shells that aren't named, such as most elements' outer s, or in no orbital, as between the atoms. Most metals' empty p shells aren't projected on, so their neighbours' counts and shares take in part of that weight.", "The d shell of La is wide enough to take in part of the neighbours' states, so its weight in the filled states can be too high.", "The f shell of La is empty in the free atom, so its count is mixed in from other states, and its weight in the filled states depends much on the projection.", "r²SCAN puts the empty f levels of La too low, so their share of the lowest empty states can be too high.", "These states are calculated without spin–orbit coupling, which would split Bi 6p.", "The remaining notes are on the crystal's structure and ground state.", "Without spin–orbit coupling, the gap in r²SCAN+rVV10 of a compound of Pb, Bi or Po can be far wider than the real one, as it is in PbTe and Bi₂Te₃.", "With spin–orbit coupling a gap in r²SCAN+rVV10 is usually too narrow, so it needn't be nearer the real one than the gap without."], "values": {"filled_shells": {"K 3p": {"electrons_per_atom": 6.0, "centre_eV": -12.59, "lower_mark_eV": -12.7, "upper_mark_eV": -12.3}, "La 5d": {"electrons_per_atom": 1.7, "centre_eV": null, "lower_mark_eV": null, "upper_mark_eV": -0.7}, "La 4f": {"electrons_per_atom": 0.2, "centre_eV": -0.71, "lower_mark_eV": -3.9, "upper_mark_eV": -0.2}, "Bi 6s": {"electrons_per_atom": 2.0, "centre_eV": -9.24, "lower_mark_eV": -12.0, "upper_mark_eV": -2.4}, "Bi 6p": {"electrons_per_atom": 2.1, "centre_eV": null, "lower_mark_eV": null, "upper_mark_eV": -2.2}, "S 3p": {"electrons_per_atom": 4.9, "centre_eV": -1.16, "lower_mark_eV": -2.6, "upper_mark_eV": -0.4}}, "shares_within_0.3_eV_of_the_valence_band_top_percent": {"S 3p": 77, "Bi 6s": 11, "La 5d": 7, "La 4f": 2, "the rest": 2}, "shares_within_0.3_eV_of_the_conduction_band_bottom_percent": {"La 5d": 60, "La 4f": 9, "S 3p": 7, "Bi 6p": 7, "the rest": 18}, "shares_of_the_highest_filled_state_percent": {"S 3p": 80, "Bi 6s": 10, "La 5d": 4, "La 4f": 3, "the rest": 2}, "shares_of_the_lowest_empty_state_percent": {"La 5d": 69, "S 3p": 8, "La 4f": 2, "the rest": 22}}, "structure": {"cell": {"a": 7.305, "b": 12.651, "c": 7.673, "beta": 108.49}, "sites": [["K", "2a", 0, 0, 0], ["K", "4g", 0, 0.3346, 0], ["La", "4h", 0, 0.1668, 0.5], ["Bi", "2d", 0, 0.5, 0.5], ["S", "4i", 0.2418, 0, 0.7124], ["S", "8j", 0.2355, 0.3355, 0.7131]], "relaxed_in": "r²SCAN+rVV10", "starting_structure": "a calculated one from the Alexandria database"}, "ground_state": {"method": "r²SCAN+rVV10", "program": "our DFT code", "energy_above_hull_meV_per_atom": 0, "magnetic_order": "none"}, "notes_on_the_results": {"notes": ["Part of La 5d lies far down, among the s bands, which pull its lower mark down to −11.0 eV, and can pull its centre too, which comes out at −2.69 eV, so neither is given as a value.", "Part of Bi 6p lies far down, among the s bands, which pull its lower mark down to −10.5 eV, and can pull its centre too, which comes out at −3.43 eV, so neither is given as a value.", "The highest energy at which K 3p holds most of the states is −12.46 eV, and the next band begins 0.20 eV above that."]}, "run_times": {"this_property": ["Our DFT code, r²SCAN+rVV10 single point with density of states (12 atoms, 4×4×4 k-mesh, 648-point k-mesh for the density of states): 26 s on 16 vCPUs (AMD EPYC)."]}}